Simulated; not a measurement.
{"formula": "Cu3O2(BO3)", "space_group": "P2_1/c", "property": "altermagnetism and spin splitting", "method": {"name": "r²SCAN", "program": "dft", "known_error": "Its classing of a given order agreed with a second analysis for all 137 antiferromagnets in our tests, and r²SCAN overstated the largest splitting by 40% in the one metal that we set against photoemission (Yang et al., arXiv:2405.12575)."}, "notes": ["The remaining notes are on the crystal's structure and ground state.", "r²SCAN can choose the wrong magnetic order, or give one to a crystal that really has none."], "caution": "The crystal's structure or ground state is in some doubt; see the notes after the results.", "structure": {"cell": {"a": 3.261, "b": 9.351, "c": 11.868, "beta": 93.62}, "sites": [["Cu", "2a", 0, 0, 0], ["Cu", "2d", 0.5, 0, 0.5], ["Cu", "4e", 0.0924, 0.0218, 0.2755], ["Cu", "4e", 0.3936, 0.7325, 0.6231], ["B", "4e", 0.3557, 0.7373, 0.3702], ["O", "4e", 0.013, 0.5831, 0.6434], ["O", "4e", 0.2065, 0.128, 0.4116], ["O", "4e", 0.307, 0.6725, 0.2671], ["O", "4e", 0.3368, 0.6587, 0.4672], ["O", "4e", 0.4408, 0.618, 0.872]], "relaxed_in": "r²SCAN", "starting_structure": "a calculated one from the Materials Project"}, "values": {"is_altermagnet": true, "largest_spin_moment_within_a_sphere_μB": 0.59, "wave_type": "d", "mean_splitting_in_the_top_1_eV_of_filled_states_eV": 0.028, "mean_splitting_in_the_bottom_1_eV_of_empty_states_eV": 0.017, "largest_splitting_in_those_filled_states_eV": 0.164, "is_clearly_below_other_sorts_of_order": true, "best_other_order_less_best_altermagnet_meV_per_magnetic_atom": 2.3}, "ground_state": {"method": "r²SCAN", "program": "dft", "energy_above_hull_meV_per_atom": 24, "magnetic_order": "antiferromagnetic"}, "notes_on_the_results": {"notes": ["In the calculated order, spins are parallel out to 3.08 Å, and opposed in all of the Cu3–Cu4 pairs at 3.18 Å and in none of the Cu3–Cu3 pairs at 3.26 Å. That leaves out the Cu atoms with smaller moments. An element's sites are numbered as they come in the structure. The real crystal's pattern can be another.", "It is an altermagnet, of d-wave type. No translation or inversion takes one spin's atoms to the other's, but a twofold screw rotation does. So the two spins' bands are split, with a sign that changes across two surfaces through Γ. Of the orders that were searched, the best that isn't an altermagnet lies 2.3 meV per magnetic atom higher. That compares the best order of each sort on the structure and k-points of the search's rougher runs, and so leaves out what each gains by relaxing. An order that alternates from cell to cell is no altermagnet. For each of the 7 distinct ways to double the cell, the one that is most like this order was also run, with no atom moved from this order's own relaxed structure. The lowest of those, which alternates across the (001) planes, lies 4.3 meV per magnetic atom higher. The energy that is given for the best other order counts the lowest of the doubled cells too.", "The splittings leave out spin–orbit coupling, and are between each band and the same band of the other spin at its k-point. A mean splitting is over a mesh of 251 k-points that is skewed to keep off the planes where symmetry allows no splitting. The largest splitting found in the top 1 eV of the filled states is 0.16 eV, between −0.72 and −0.55 eV from the valence top, at a point near k = (0.2, 0.22, −0.09). Bands are paired in order of energy, which understates a splitting where they cross. Here k is in the reciprocal axes of the conventional cell.", "The remaining notes are on the crystal's structure and ground state.", "Without a U, the gap in r²SCAN of a compound with moments on an open d shell can be several times too narrow."]}, "run_times": {"this_property": ["r²SCAN single point with band energies (36 atoms, 108 k-points, bands at 125 k-points, spin-polarised): 91 s on 16 vCPUs (AMD EPYC).", "r²SCAN single point, 8 runs (spin-polarised): from 35 s (36 atoms, 80 k-points) to 4.2 min (72 atoms, 40 k-points) on 16 vCPUs (AMD EPYC), summing to 14 min.", "Together these used 4.3 vCPU-hours."]}}